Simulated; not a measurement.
{"material": "amorphous Si₆₆Ca₃₄ oxynitride with 52% N", "family": "silicate glasses and oxynitrides", "design": {"base": "Si", "second": "Ca", "second_percent": 34, "third": null, "third_percent": 0, "fourth": null, "fourth_percent": 0, "nitrogen": 52}, "nominal_atomic_percent": {"Ca": 14.67, "N": 29.56, "O": 27.29, "Si": 28.48}, "method": "One cell of this glass, which learned potentials quenched from the melt and DFT then relaxed. One cell's values scatter about the glass's. Springs kept the hot anions from pairing. So fast a quench leaves more disorder than a real glass has, and the composition may really crystallise or unmix. VASP then calculated the cells in r²SCAN+rVV10 at one k-point, without spin. A cell counts as relaxed if no force is over 0.15 eV/Å. A learned potential proposes how the ions follow a strain or a field, and directions in which it slides are pinned. That can leave one cell's modulus a fifth too high. The moduli are Voigt's averages, an upper bound. Neighbours are counted within 1.32 times the cation's usual distance to its three nearest anions, and their means are over the cations. The mean bond length averages each kind of bond's median. The formation energy is from the elements' crystals and molecules, whose runs had their own cutoff and k-meshes, with no correction. The electrons' responses are plain r²SCAN's. The spectrum is of independent electrons on a finer mesh, with the empty bands raised by HSE06's shift. Tauc's line is fitted where α is 30,000 to 200,000 per cm, and no gap is given where it ends well below the cells' lowest transitions. The index is at 633 nm, from ε∞ in a finite field, with that spectrum's dispersion.", "check_against_measurements": {"summary": "Against measurements on dense films and bulk glasses of oxides and oxynitrides, this method's mean error, and its root-mean-square error in a change, were: density 1% low and 5% (45 cases); Young's modulus 18% low and 21% (29 cases); index 1% high and 3% (34 cases); dielectric constant κ 3% low and 37% (76 cases); Tauc gap 13% low and 23% (31 cases, and 1 with no value). Over amorphous materials of all sorts, they were 1% high and 2% for 50 bond lengths, and 1% high and 13% for 53 coordination numbers. No formation energy or thermal conductivity was compared.", "properties": {"density": {"bar": "met", "least_change_taken_as_resolved": "12%"}, "Young's modulus": {"bar": "missed, with an error in a change of 21% (23% among films), against a bar of 11% and 64% for predicting no change", "least_change_taken_as_resolved": "26%"}, "refractive index": {"bar": "missed, with an error in a change of 4.1% among films, against a bar of 3.5% and 19% for predicting no change", "least_change_taken_as_resolved": "7%"}, "dielectric constant κ": {"bar": "missed, with an error in a change of 37% (45% among films), against a bar of 15% and 90% for predicting no change", "least_change_taken_as_resolved": "45%"}, "Tauc gap": {"bar": "missed, with an error in a change of 23%, against a bar of 9% and 39% for predicting no change", "least_change_taken_as_resolved": "26%"}, "mean bond length": {"bar": "missed, with an error in a change of 2.7% among films, against a bar of 2% and 22% for predicting no change", "least_change_taken_as_resolved": "4%"}, "mean coordination number": {"bar": "missed, with an error in a change of 13% (15% among films), against a bar of 10% and 69% for predicting no change", "least_change_taken_as_resolved": "17%"}}}, "atoms_in_the_cell": {"Ca": 15, "N": 30, "O": 28, "Si": 29}, "density_g_per_cm3": 2.763, "youngs_modulus_gpa": 107.507, "mean_coordination": 4.591, "mean_bond_length_angstrom": 2.032, "formation_energy_ev_per_atom": -2.122, "static_dielectric_constant": 8.52, "refractive_index": 1.807, "tauc_gap_ev": 4.953, "bulk_modulus_gpa": 64.693, "shear_modulus_gpa": 43.951, "electronic_dielectric_constant": 3.182, "hse06_gap_between_levels_at_gamma_ev": 4.281, "failures": [], "structure_from_the_learned_potential": {"cubic_cell_side_angstrom": 11.134, "positions_angstrom": {"Ca": [[9.17, 1.473, 1.276], [10.808, 7.055, 4.007], [4.346, 7.122, 0.462], [10.224, 10.417, 5.437], [8.338, 5.855, 1.327], [0.48, 5.858, 9.274], [3.442, 0.247, 10.326], [1.33, 9.676, 2.542], [2.398, 3.924, 1.722], [3.525, 1.613, 4.373], [7.47, 1.488, 4.804], [2.086, 9.704, 6.761], [3.748, 5.215, 7.44], [3.161, 7.094, 3.884], [6.921, 7.53, 9.09]], "N": [[7.812, 1.362, 10.064], [4.034, 5.565, 2.195], [10.541, 6.264, 6.326], [1.656, 10.398, 0.358], [8.773, 10.206, 8.437], [4.951, 2.912, 2.088], [9.674, 7.507, 8.699], [1.554, 3.218, 3.909], [8.729, 3.78, 6.271], [5.587, 10.895, 9.226], [10.163, 10.493, 1.379], [9.953, 1.779, 8.039], [4.322, 1.882, 7.696], [11.098, 9.283, 10.039], [3.311, 2.737, 10.94], [1.786, 1.813, 8.702], [8.921, 3.757, 0.15], [5.095, 0.269, 3.311], [10.187, 4.739, 3.929], [0.166, 5.421, 0.584], [2.87, 9.246, 9.231], [1.954, 7.047, 7.834], [5.483, 1.03, 0.513], [7.752, 6.186, 7.266], [11.044, 2.927, 1.743], [10.476, 0.752, 10.187], [0.117, 3.609, 6.31], [0.439, 3.317, 10.135], [2.051, 5.571, 5.48], [5.231, 8.877, 1.886]], "O": [[5.418, 8.927, 4.671], [7.159, 10.08, 0.177], [5.976, 4.166, 7.156], [2.76, 3.232, 6.374], [1.37, 7.242, 2.477], [1.664, 7.548, 11.091], [2.52, 4.591, 9.079], [1.258, 8.076, 5.338], [6.576, 8.914, 7.2], [10.234, 7.682, 1.428], [4.854, 10.713, 6.567], [3.183, 9.496, 3.622], [8.936, 8.444, 6.299], [6.646, 1.503, 7.166], [9.814, 1.496, 5.233], [2.237, 0.717, 6.157], [0.004, 9.688, 7.376], [7.878, 3.889, 8.827], [5.376, 2.628, 5.132], [7.973, 10.696, 5.757], [6.774, 7.421, 0.24], [6.149, 3.487, 10.74], [4.508, 6.955, 9.106], [4.066, 8.255, 6.868], [8.035, 8.703, 2.184], [6.814, 4.993, 2.623], [10.291, 9.166, 3.58], [7.381, 1.526, 2.549]], "Si": [[5.409, 0.532, 7.807], [5.267, 9.176, 6.248], [0.576, 6.921, 1.096], [7.627, 4.552, 7.364], [6.733, 8.803, 1.156], [5.527, 2.664, 6.708], [10.084, 4.721, 5.638], [8.022, 9.664, 6.939], [9.202, 7.024, 7.169], [5.819, 1.305, 2.231], [1.582, 3.95, 5.456], [6.521, 0.237, 10.516], [4.768, 9.75, 3.271], [3.345, 7.854, 8.407], [9.609, 9.119, 2.1], [1.215, 6.775, 6.342], [0.111, 1.915, 9.188], [9.941, 2.489, 6.491], [5.322, 4.575, 2.419], [11.094, 10.6, 11.127], [4.903, 2.661, 0.322], [2.669, 1.815, 7.243], [9.089, 0.659, 9.085], [10.238, 9.103, 8.606], [1.627, 9.08, 10.351], [10.622, 3.874, 0.375], [2.184, 3.208, 9.778], [0.02, 3.534, 3.267], [7.725, 3.153, 10.251]]}}, "structure_relaxed_by_dft": {"cubic_cell_side_angstrom": 11.114, "positions_angstrom": {"Ca": [[9.143, 1.476, 1.251], [10.772, 7.047, 3.989], [4.313, 7.105, 0.469], [10.209, 10.381, 5.447], [8.301, 5.836, 1.367], [0.507, 5.867, 9.279], [3.445, 0.258, 10.312], [1.3, 9.734, 2.598], [2.4, 3.914, 1.714], [3.512, 1.566, 4.343], [7.455, 1.461, 4.778], [2.099, 9.686, 6.717], [3.74, 5.243, 7.387], [3.166, 7.118, 3.884], [6.879, 7.462, 9.085]], "N": [[7.797, 1.363, 10.05], [4.007, 5.554, 2.218], [10.524, 6.24, 6.298], [1.663, 10.388, 0.386], [8.768, 10.175, 8.444], [4.936, 2.908, 2.087], [9.701, 7.473, 8.688], [1.559, 3.196, 3.882], [8.714, 3.758, 6.243], [5.581, 10.868, 9.196], [10.119, 10.48, 1.374], [9.942, 1.765, 8.014], [4.31, 1.867, 7.664], [11.087, 9.273, 10.042], [3.315, 2.759, 10.906], [1.786, 1.823, 8.679], [8.911, 3.774, 0.142], [5.136, 0.269, 3.326], [10.178, 4.719, 3.898], [0.217, 5.4, 0.632], [2.877, 9.238, 9.229], [1.94, 7.05, 7.813], [5.47, 1.033, 0.506], [7.747, 6.166, 7.252], [11.023, 2.884, 1.725], [10.469, 0.77, 10.177], [0.127, 3.588, 6.271], [0.44, 3.335, 10.108], [2.043, 5.566, 5.447], [5.186, 8.857, 1.887]], "O": [[5.403, 8.878, 4.657], [7.124, 10.048, 0.175], [5.953, 4.167, 7.125], [2.778, 3.235, 6.348], [1.375, 7.306, 2.482], [1.668, 7.523, 11.061], [2.52, 4.597, 9.026], [1.244, 8.073, 5.314], [6.562, 8.871, 7.204], [10.203, 7.66, 1.432], [4.836, 10.671, 6.545], [3.171, 9.546, 3.656], [8.936, 8.428, 6.312], [6.633, 1.508, 7.131], [9.803, 1.469, 5.204], [2.196, 0.723, 6.133], [0.038, 9.675, 7.385], [7.859, 3.861, 8.791], [5.352, 2.627, 5.092], [7.935, 10.668, 5.77], [6.732, 7.386, 0.254], [6.147, 3.503, 10.726], [4.491, 6.935, 9.107], [4.059, 8.209, 6.854], [7.999, 8.676, 2.183], [6.792, 4.98, 2.665], [10.244, 9.149, 3.582], [7.381, 1.548, 2.527]], "Si": [[5.403, 0.525, 7.775], [5.263, 9.133, 6.236], [0.585, 6.924, 1.112], [7.612, 4.532, 7.332], [6.694, 8.779, 1.159], [5.5, 2.664, 6.673], [10.066, 4.7, 5.61], [8.007, 9.636, 6.956], [9.2, 6.996, 7.164], [5.816, 1.308, 2.222], [1.594, 3.939, 5.427], [6.507, 0.234, 10.491], [4.765, 9.742, 3.277], [3.332, 7.842, 8.402], [9.572, 9.105, 2.098], [1.205, 6.765, 6.318], [0.113, 1.927, 9.167], [9.932, 2.468, 6.463], [5.297, 4.564, 2.453], [11.079, 10.593, 0.01], [4.901, 2.67, 0.325], [2.658, 1.817, 7.214], [9.081, 0.655, 9.075], [10.243, 9.079, 8.606], [1.637, 9.074, 10.356], [10.613, 3.874, 0.38], [2.186, 3.22, 9.744], [0.018, 3.499, 3.247], [7.717, 3.155, 10.229]]}}, "run_times": ["melt and quench on the learned potential PET-MAD-S 1.6 (with VASP's single points, to correct its pressure), 6 runs (100 to 102 atoms): 3,971 to 7,494 s each on 4 vCPUs (AMD EPYC, Intel Xeon).", "r²SCAN+rVV10 relaxation in VASP, 6 runs (100 to 102 atoms): 260 to 2,015 s each on 16 vCPUs (AMD EPYC, Intel Xeon).", "r²SCAN response to a field in VASP, 4 runs (100 to 102 atoms): 1,650 to 2,197 s each on 16 vCPUs (AMD EPYC).", "r²SCAN+rVV10 force constants in VASP, 4 runs (100 to 102 atoms): 516 to 923 s each on 16 vCPUs (AMD EPYC, Intel Xeon).", "r²SCAN+rVV10 elastic constants in VASP, 6 runs (100 to 102 atoms): 835 to 1,345 s each on 16 vCPUs (AMD EPYC, Intel Xeon).", "HSE06 levels in VASP, 4 runs (100 to 102 atoms): 132 to 231 s each on 16 vCPUs (AMD EPYC, Intel Xeon).", "r²SCAN optical spectrum in VASP, 4 runs (100 to 102 atoms): 551 to 714 s each on 16 vCPUs (AMD EPYC, Intel Xeon).", "r²SCAN response to a field in VASP (again, by damped steps, as the Born charges had missed their sum rule) (102 atoms): 3,005 s on 16 vCPUs (AMD EPYC)."]}